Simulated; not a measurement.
{"formula": "LaIr2SnSb", "space_group": "P4/nmm", "property": "electric field gradients and quadrupole couplings", "method": {"name": "r²SCAN", "program": "dft", "known_error": "These runs use's own PAW data, which differ from the ground state's."}, "notes": ["The gradients are for atoms at rest. Vzz is the tensor's principal value of largest size. A coupling is the size of eQVzz/h, for the isotope's tabulated quadrupole moment Q (Stone, IAEA, INDC(NDS)-0833, 2021). A site's number counts its element's sites in the structure's order.", "Spin–orbit coupling is left out, which can move the gradients at and beside Ir, Sn and Sb. In our tests it moved some heavy elements' by next to nothing, and Bi's in Bi₂Se₃ by over half."], "caution": "Some of these results are doubtful; see the notes after them.", "values": {"sites": {"La": {"Vzz_1e21_V_per_m2": 6.35, "asymmetry": 0.0, "isotope": "139La", "quadrupole_coupling_size_MHz": 31.6, "highest_NQR_line_MHz": 6.78}, "Ir1": {"Vzz_1e21_V_per_m2": -13.0, "asymmetry": 0.0, "Vzz_axis": "along c", "isotope": "191Ir", "quadrupole_coupling_size_MHz": 257, "highest_NQR_line_MHz": 128}, "Ir2": {"Vzz_1e21_V_per_m2": 0.4, "asymmetry": 0.0, "Vzz_axis": "along c (towards a neighbouring Sb)", "isotope": "191Ir", "quadrupole_coupling_size_MHz": 7.91, "highest_NQR_line_MHz": 3.96}, "Sn": {"Vzz_1e21_V_per_m2": -8.45, "asymmetry": 0.0}, "Sb": {"Vzz_1e21_V_per_m2": -6.8, "asymmetry": 0.0, "isotope": "121Sb", "quadrupole_coupling_size_MHz": 89.2, "highest_NQR_line_MHz": 26.8}}}, "structure": {"origin_choice": 2, "cell": {"a": 4.434, "c": 11.035}, "sites": [["La", "2c", 0.25, 0.25, 0.2518], ["Ir", "2a", 0.75, 0.25, 0], ["Ir", "2c", 0.25, 0.25, 0.6351], ["Sn", "2b", 0.75, 0.25, 0.5], ["Sb", "2c", 0.25, 0.25, 0.8668]], "relaxed_in": "r²SCAN", "starting_structure": "a guess, made by putting other elements into another crystal's structure, and relaxing or resizing it with learned potentials"}, "ground_state": {"method": "r²SCAN", "program": "dft", "energy_above_hull_meV_per_atom": 0, "magnetic_order": "none"}, "notes_on_the_results": {"notes": ["At Ir2, a coarser mesh of k-points changes the gradient by 21%.", "By Löwdin's projections in the DFT code, Ir1's d orbitals hold 8.20 electrons, and dxy + dx²−y² − (dxz + dyz)/2 − dz² is −0.16, with z along the axis of Vzz; Ir2's d orbitals hold 8.26 electrons, and dxy + dx²−y² − (dxz + dyz)/2 − dz² is −0.01, with z along the axis of Vzz. These counts move charge from anions to cations, so they compare only between sites with like neighbours, and to about 0.03 electron. A positive imbalance makes Vzz more positive, but uneven p orbitals, which aren't counted, often outweigh it.", "The gradient at Ir1 and Ir2 is less sure than the known error says.", "At La, Sn and Sb, a coarser mesh of k-points may change the gradient by up to a quarter, or by 0.04 × 10²¹ V/m² where it is small."]}, "run_times": {"this_property": ["r²SCAN single point with electric field gradients (10 atoms, 1,960 k-points): 88 s on 4 vCPUs (Intel Xeon).", "r²SCAN single point with electric field gradients on a coarser k-mesh as a check (10 atoms, 784 k-points): 93 s on 4 vCPUs (Intel Xeon).", "r²SCAN single point (10 atoms, 384 k-points): 38 s on 4 vCPUs (AMD EPYC).", "Together these used 15 vCPU-minutes."]}}